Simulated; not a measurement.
{"formula": "Rb2Tc3Se6", "space_group": "C2/c", "property": "effective masses", "method": {"name": "r²SCAN+rVV10 without spin–orbit coupling or phonons, as the bare bands' conductivity masses, averaged over each edge's carriers at 300 K", "program": "The DFT code and BoltzTraP2 26.3.1"}, "notes": ["A carrier's mass is the harmonic mean over directions.", "The distance to the next band is the least at one k-point, among the states within 0.1 eV of the edge.", "A density-of-states mass gives the effective density of states at 300 K, and can lie under the conductivity mass where a band isn't parabolic.", "Values are capped at 50 mₑ. A heavier mass is only rough, and the interpolation's noise can make it far too light.", "Coordinates of k are in the reciprocal axes of the conventional cell."], "caution": "Some of these results are doubtful; see the notes after them.", "structure": {"cell": {"a": 17.592, "b": 10.067, "c": 12.435, "beta": 91.29}, "sites": [["Rb", "4e", 0, 0.1245, 0.25], ["Rb", "4e", 0, 0.7241, 0.25], ["Rb", "8f", 0.1101, 0.2462, 0.0198], ["Tc", "8f", 0.1607, 0.3431, 0.4763], ["Tc", "8f", 0.2097, 0.1745, 0.6226], ["Tc", "8f", 0.2115, 0.1111, 0.4171], ["Se", "8f", 0.0336, 0.4645, 0.4207], ["Se", "8f", 0.0875, 0.131, 0.517], ["Se", "8f", 0.1506, 0.0787, 0.7986], ["Se", "8f", 0.1638, 0.4039, 0.6708], ["Se", "8f", 0.1678, 0.2817, 0.2817], ["Se", "8f", 0.2402, 0.4562, 0.9367]], "relaxed_in": "r²SCAN+rVV10", "starting_structure": "a calculated one from the Materials Project"}, "values": {"electron_mass_mₑ": "over 50", "electron_masses_by_direction_mₑ": {"at 13° from c": "over 50", "at 13° from the normal to the bc plane": "over 50", "along b": "over 50"}, "electron_density_of_states_mass_mₑ": 23, "effective_density_of_conduction_states_at_300_K_per_cm3": 2.7e+21, "conduction_bottom_at": "zone-boundary point k = (1, 0, 0)", "distance_to_the_next_conduction_band_eV": 0.0, "hole_mass_mₑ": 1.7, "hole_masses_by_direction_mₑ": {"along b": 0.66, "at 2° from the normal to the ab plane": 4.2, "at 2° from a": 30}, "hole_density_of_states_mass_mₑ": 2.6, "effective_density_of_valence_states_at_300_K_per_cm3": 1.1e+20, "valence_top_at": "zone-boundary point k = (1, 0, 0)", "distance_to_the_next_valence_band_eV": 0.0}, "ground_state": {"method": "r²SCAN+rVV10", "program": "dft", "energy_above_hull_meV_per_atom": 0, "magnetic_order": "none"}, "notes_on_the_results": {"notes": ["Electrons, whose edge lies at the zone-boundary point k = (1, 0, 0): 120 mₑ at 13° from c, 210 at 13° from the normal to the bc plane and 580 along b, with a harmonic mean of 200. Their density-of-states mass, with all bands and valleys, is 22.8 mₑ. At the edge's own wavevector, the next band lies 0.01 eV higher. Among the states within 0.1 eV of the edge, that vertical distance falls to zero.", "The remaining notes are on the crystal's structure and ground state.", "At its size, the gap in r²SCAN+rVV10 is typically 20 to 40% too narrow, by our tests, and can be under half the real one."], "on_the_method": {"known_error": "We have no test on bands as narrow as its electrons', whose masses depend strongly on the functional, and whose real carriers often hop as small polarons, while in our tests the holes' masses of nine semiconductors were 13% off HSE06's."}}, "run_times": {"this_property": ["r²SCAN+rVV10 single point with band energies, 6 runs (44 atoms, 16 k-points): from 19 s (bands at 1 k-point) to 7.8 min (bands at 253 k-points) on 16 vCPUs, summing to 22 min.", "BoltzTraP2, band interpolation and Boltzmann transport (44 atoms, 18 bands, 367 irreducible k-points): 4 s on 4 vCPUs (AMD EPYC).", "Together these used 5.8 vCPU-hours."]}}